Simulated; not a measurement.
{"material": "amorphous SiO₂/largely crystalline HfO₂ with an oxide layer of Tc, at 10.9×10¹⁴ cations/cm²", "family": "thinner and thicker dipole layers between amorphous silica and largely crystalline hafnia", "design": {"dopant": "Tc", "codopant": null, "share": 50, "cations": 12}, "added_cations_1e14_per_cm2": {"Tc": 10.88}, "method": "Learned potentials made this structure. NEP89 quenched the two films, and PET-MAD relaxed them, and then, with every mass set to 25 u, melted the middle of the stack at 5000 K, held it at 3200 K for 4.5 ps, cooled it to 1400 K in 9 ps and then to 100 K, and relaxed it. r²SCAN at 500 eV (PAW, Γ point, dipole correction) then relaxed it for up to 12 steps, towards 0.12 eV/Å. Atoms tagged 0 stayed where the potentials put them, and those tagged 2 moved as one body. The undoped stacks' and crystalline oxides' values were calculated beforehand in the DFT code, with the same PAW files. A threshold shift is the vacuum step of a blank, which is the same stack with a layer of HfO₂, less this stack's. In trials with Tc alone, at eight cations a cell, no chain of bonds joined the silica to the hafnia in 8 of 11 cells. The shift of such a cell is that of two separate faces with the oxide between them, and not of a bonded gate stack. The blank's layer has as many cations as this one. What HSE06 adds to the blank is taken from a blank with eight. No cell was tested for whether bonds still join the silica to the hafnia.", "check_against_measurements": "At this dose the method failed its check. With La, Al and Y, mean shifts from the blank were 0.37 V off, where predicting no shift gives 0.29, though the three came out in the measured order. From the stack with no layer, which wasn't the check's zero, they were 0.20 V off. The measured values were interpolated or scaled from other doses, and the other elements and quantities are unchecked at this one. No measured shift was compared for Tc.", "limits": "There is no silicon channel, gate metal or fixed charge, and the layer was put at the interface by hand. The potentials have no explicit long-range electrostatics. PET-MAD's energies favour large dipoles more than r²SCAN's do, so it probably exaggerates differences between layers. The slab's free faces can set its gap. The melt's height is fixed by an assumed volume for each oxide, which the added thickness mostly repeats.", "note": "This is one small glass. Its step scatters from glass to glass by 0.6 to 1.2 V, depending on the layer, so only the mean of many is a prediction. A state's shares are as the DFT code divides it among the atoms, and another division would give other shares.", "zero_of_the_shifts": "The blank only adds HfO₂ to HfO₂, which should shift nothing, yet its vacuum step lies 0.41 ± 0.05 V from that of the stack with no layer, for an unknown cause. So the zero of these shifts is unsure by about that much, and those from the blank were mostly more negative than the measured ones.", "left_out_of_the_mean_because": "the gap was under 0.2 eV", "r2SCAN": {"vacuum_step_hafnia_less_silica_eV": 1.106, "slab_gap_eV": 0.015, "highest_filled_state_shares": {"O": 0.96, "Si": 0.0, "Hf": 0.04, "Tc": 0.01}, "lowest_empty_state_shares": {"O": 0.45, "Si": 0.02, "Hf": 0.0, "Tc": 0.53}, "threshold_shift_V": -3.235, "largest_force_left_eV_per_angstrom": 0.398, "dopants": {"Tc": {"effective_coordination_number": 3.8, "oxygen_bond_angstrom": 1.717, "share_of_its_oxygens_on_Si": 0.12, "share_of_its_oxygens_on_Hf": 0.23}}, "Si_O_Si_bridges": 45, "oxygens_on_one_Si": 6, "O_O_bonds": 0}, "structure_from_the_learned_potentials": {"cell_angstrom": [10.5, 10.5, 35.0], "elements": "O Si O O O O O O O O O O O Si Si Si O O Si Si O O O O Si Si O Si Si O Si O Si O O O O Si O Si Si O O O Si O O O O O Si O O O O O O O Si O Si O Si O O Si Si Si Si O O O O Hf O O O Hf O O O Hf O O Hf O O Hf Hf O O Hf O O O O Hf O O O O Hf Hf O Hf O Hf Hf O Hf O O O Hf O O Hf O O Hf O O O Hf Hf O Hf O O O O Hf Hf O O Hf O O O O O Hf O O O O O Tc O O O O O O Tc O O O Tc O O Tc Tc O O Tc O Tc O O Tc O O O O O O O O Tc O Tc O O O O O O O O O O O Tc O Tc O O", "tags": "100110001110111100110010000011100110110001111101011010011110000111001100121121222111221122211111122121222221211212221121221121112212211221112221111111111111111111111111111111111111111111111111111111", "positions_angstrom": [[7.94, 10.048, 11.806], [8.002, 7.991, 5.943], [7.133, 3.147, 7.314], [8.087, 6.51, 9.397], [3.018, 7.828, 9.697], [8.863, 3.274, 5.406], [6.727, 7.056, 5.556], [1.797, 2.548, 8.393], [9.214, 7.874, 12.281], [5.13, 6.192, 12.74], [1.972, 10.135, 9.515], [3.029, 1.208, 6.479], [0.233, 9.862, 11.641], [3.945, 10.307, 12.026], [0.348, 4.844, 11.108], [6.19, 6.956, 13.704], [7.755, 9.486, 5.281], [6.931, 1.698, 5.057], [4.898, 5.398, 11.356], [6.764, 10.042, 12.927], [6.109, 5.636, 7.689], [7.339, 0.576, 7.417], [10.41, 3.926, 9.853], [2.779, 5.827, 8.294], [5.842, 5.8, 6.102], [6.678, 1.872, 8.184], [9.803, 2.257, 7.862], [6.895, 0.259, 5.858], [3.386, 9.345, 9.381], [3.38, 4.956, 15.202], [9.135, 6.481, 13.048], [10.271, 7.116, 8.074], [10.006, 3.238, 6.543], [2.531, 10.097, 18.167], [5.394, 3.828, 11.379], [5.298, 10.439, 5.861], [7.342, 4.255, 9.764], [6.766, 3.164, 10.785], [10.113, 4.796, 6.989], [2.876, 5.554, 6.695], [8.895, 7.682, 8.732], [6.822, 1.865, 9.81], [5.699, 2.831, 14.138], [2.582, 0.707, 11.792], [9.276, 9.191, 11.382], [7.65, 2.807, 12.127], [8.03, 8.326, 7.527], [3.372, 5.441, 10.894], [1.516, 6.285, 6.11], [5.388, 0.365, 12.562], [1.293, 0.291, 10.84], [4.183, 9.732, 8.026], [2.283, 2.238, 14.259], [0.881, 2.665, 5.894], [4.234, 6.1, 5.971], [9.196, 8.834, 9.815], [8.199, 3.196, 14.994], [8.625, 6.199, 16.886], [2.545, 6.31, 9.803], [3.01, 3.944, 6.501], [10.464, 6.344, 6.65], [6.355, 4.455, 5.286], [4.367, 0.51, 7.064], [9.605, 5.308, 12.04], [0.363, 1.489, 10.309], [6.773, 5.642, 9.164], [2.219, 2.569, 6.813], [7.271, 3.165, 5.701], [0.335, 2.553, 9.109], [5.681, 6.209, 10.196], [9.401, 7.14, 5.644], [5.075, 1.674, 7.967], [7.421, 7.228, 26.327], [9.189, 10.051, 29.515], [5.719, 7.383, 24.44], [2.575, 7.176, 23.9], [5.688, 8.588, 28.122], [9.099, 0.751, 25.758], [2.189, 0.81, 27.935], [2.19, 3.336, 28.124], [7.439, 0.844, 29.891], [4.046, 3.247, 24.498], [3.421, 9.256, 22.8], [5.652, 4.474, 24.208], [7.438, 7.469, 28.412], [3.937, 6.095, 29.883], [0.391, 4.108, 14.871], [3.955, 8.55, 24.741], [2.189, 10.053, 29.516], [3.94, 8.903, 29.943], [9.187, 0.805, 27.932], [5.692, 5.857, 25.785], [2.564, 8.65, 20.455], [0.517, 2.385, 23.586], [7.355, 9.985, 25.998], [5.566, 9.366, 21.331], [0.376, 8.088, 24.418], [3.939, 0.845, 29.887], [2.189, 8.586, 28.124], [3.88, 4.699, 25.95], [5.69, 6.062, 27.93], [2.051, 5.656, 25.78], [3.939, 2.22, 28.416], [9.189, 3.331, 28.127], [5.689, 4.804, 29.512], [7.436, 3.655, 29.942], [3.937, 7.471, 28.413], [7.492, 8.475, 24.665], [7.438, 8.903, 29.938], [2.306, 0.685, 25.766], [7.309, 3.582, 22.224], [0.44, 3.652, 29.942], [7.365, 2.061, 26.296], [5.69, 10.054, 29.515], [9.19, 8.582, 28.124], [0.436, 6.093, 29.892], [9.334, 5.698, 25.79], [3.939, 2.073, 26.252], [9.192, 6.054, 27.931], [4.557, 0.511, 22.626], [2.183, 6.059, 27.933], [3.939, 3.654, 29.941], [9.614, 3.163, 19.346], [7.392, 3.228, 24.453], [0.438, 7.466, 28.417], [0.471, 4.563, 26.306], [5.704, 0.646, 25.832], [0.476, 1.496, 26.201], [0.439, 8.902, 29.943], [7.438, 6.096, 29.883], [0.505, 7.226, 26.278], [2.188, 4.803, 29.515], [7.438, 2.218, 28.417], [6.463, 1.108, 21.816], [1.858, 9.415, 25.015], [0.439, 2.217, 28.416], [5.689, 3.337, 28.121], [9.601, 9.52, 24.944], [3.157, 1.314, 23.951], [8.071, 9.412, 22.779], [5.691, 0.811, 27.934], [9.189, 4.802, 29.515], [0.437, 0.842, 29.887], [8.532, 8.655, 15.688], [4.382, 9.75, 10.586], [1.683, 1.846, 19.246], [7.51, 4.723, 25.883], [0.924, 3.04, 13.7], [5.537, 9.888, 24.119], [1.132, 4.358, 17.927], [5.626, 4.27, 16.587], [3.464, 9.148, 13.071], [0.337, 7.815, 16.943], [1.297, 3.968, 12.118], [2.126, 0.015, 19.748], [5.51, 5.038, 20.744], [5.68, 7.468, 19.315], [8.97, 7.147, 24.315], [0.453, 2.88, 18.368], [8.563, 1.635, 24.113], [5.698, 1.934, 24.24], [4.618, 5.548, 16.175], [0.441, 4.062, 23.437], [2.977, 7.883, 15.59], [2.126, 6.181, 21.398], [5.891, 3.473, 21.222], [10.172, 1.934, 13.386], [5.752, 7.667, 20.983], [3.979, 6.174, 17.587], [0.357, 4.319, 21.803], [7.935, 0.138, 21.542], [4.028, 9.999, 26.177], [7.221, 7.117, 21.604], [3.376, 0.622, 20.869], [9.239, 1.178, 21.525], [10.425, 2.097, 16.964], [0.783, 8.312, 22.372], [4.388, 7.019, 21.877], [6.169, 2.683, 19.772], [9.518, 7.333, 16.032], [0.536, 10.218, 20.204], [7.274, 2.373, 13.889], [9.23, 4.24, 24.124], [3.846, 0.001, 15.561], [1.056, 6.145, 10.441], [3.869, 7.185, 26.275], [2.254, 4.18, 24.058], [7.953, 9.896, 20.036], [4.483, 2.817, 22.131], [10.052, 6.607, 14.384], [6.381, 8.543, 13.374], [5.664, 6.799, 15.218], [1.248, 9.877, 14.826], [2.85, 9.373, 14.822], [0.536, 5.876, 24.212], [2.413, 7.722, 21.976], [7.604, 6.185, 13.488], [7.381, 0.545, 14.114]]}, "structure_after_r2SCAN": {"cell_angstrom": [10.5, 10.5, 35.0], "elements": "O Si O O O O O O O O O O O Si Si Si O O Si Si O O O O Si Si O Si Si O Si O Si O O O O Si O Si Si O O O Si O O O O O Si O O O O O O O Si O Si O Si O O Si Si Si Si O O O O Hf O O O Hf O O O Hf O O Hf O O Hf Hf O O Hf O O O O Hf O O O O Hf Hf O Hf O Hf Hf O Hf O O O Hf O O Hf O O Hf O O O Hf Hf O Hf O O O O Hf Hf O O Hf O O O O O Hf O O O O O Tc O O O O O O Tc O O O Tc O O Tc Tc O O Tc O Tc O O Tc O O O O O O O O Tc O Tc O O O O O O O O O O O Tc O Tc O O", "tags": "100110001110111100110010000011100110110001111101011010011110000111001100121121222111221122211111122121222221211212221121221121112212211221112221111111111111111111111111111111111111111111111111111111", "positions_angstrom": [[7.923, 9.989, 11.822], [8.002, 7.991, 5.943], [7.133, 3.147, 7.314], [8.109, 6.477, 9.359], [3.103, 7.813, 9.718], [8.863, 3.274, 5.406], [6.727, 7.056, 5.556], [1.797, 2.548, 8.393], [9.28, 7.839, 12.303], [5.147, 6.186, 12.753], [1.962, 10.084, 9.525], [3.029, 1.208, 6.479], [0.224, 9.848, 11.637], [3.943, 10.32, 12.004], [0.388, 4.844, 11.098], [6.22, 6.927, 13.728], [7.755, 9.486, 5.281], [6.931, 1.698, 5.057], [4.939, 5.383, 11.375], [6.762, 10.026, 12.966], [6.109, 5.636, 7.689], [7.339, 0.576, 7.417], [10.446, 3.93, 9.84], [2.779, 5.827, 8.294], [5.842, 5.8, 6.102], [6.678, 1.872, 8.184], [9.803, 2.257, 7.862], [6.895, 0.259, 5.858], [3.402, 9.344, 9.388], [3.665, 4.726, 15.288], [9.163, 6.431, 13.04], [10.271, 7.116, 8.074], [10.006, 3.238, 6.543], [3.142, 9.368, 17.935], [5.434, 3.814, 11.392], [5.298, 10.439, 5.861], [7.355, 4.223, 9.759], [6.798, 3.132, 10.802], [10.113, 4.796, 6.989], [2.876, 5.554, 6.695], [8.895, 7.682, 8.732], [6.824, 1.846, 9.801], [5.836, 2.957, 14.269], [2.579, 0.719, 11.76], [9.271, 9.159, 11.407], [7.685, 2.706, 12.106], [8.03, 8.326, 7.527], [3.421, 5.417, 10.877], [1.516, 6.285, 6.11], [5.37, 0.338, 12.6], [1.282, 0.272, 10.838], [4.183, 9.732, 8.026], [2.748, 2.327, 14.051], [0.881, 2.665, 5.894], [4.234, 6.1, 5.971], [9.18, 8.812, 9.832], [8.55, 3.127, 14.834], [9.006, 5.583, 16.928], [2.59, 6.306, 9.814], [3.01, 3.944, 6.501], [10.464, 6.344, 6.65], [6.355, 4.455, 5.286], [4.367, 0.51, 7.064], [9.627, 5.274, 12.008], [0.356, 1.465, 10.284], [6.791, 5.613, 9.165], [2.219, 2.569, 6.813], [7.271, 3.165, 5.701], [0.337, 2.548, 9.109], [5.724, 6.194, 10.212], [9.401, 7.14, 5.644], [5.075, 1.674, 7.967], [8.125, 6.509, 25.983], [9.859, 9.332, 29.184], [6.384, 6.675, 24.136], [3.177, 6.48, 23.691], [6.359, 7.869, 27.791], [9.772, 0.045, 25.428], [2.859, 0.092, 27.604], [2.86, 2.617, 27.792], [8.11, 0.126, 29.56], [4.711, 2.541, 24.169], [4.062, 8.566, 22.5], [6.318, 3.755, 23.874], [8.108, 6.75, 28.08], [4.608, 5.377, 29.552], [0.751, 4.014, 14.888], [4.603, 7.836, 24.428], [2.86, 9.334, 29.185], [4.61, 8.185, 29.612], [9.857, 0.086, 27.601], [6.372, 5.131, 25.453], [3.242, 7.923, 20.103], [1.184, 1.634, 23.279], [8.023, 9.276, 25.675], [6.21, 8.658, 20.99], [1.05, 7.402, 24.114], [4.61, 0.126, 29.555], [2.86, 7.867, 27.793], [4.559, 3.993, 25.617], [6.36, 5.343, 27.599], [2.791, 5.028, 25.407], [4.609, 1.502, 28.085], [9.859, 2.612, 27.796], [6.359, 4.086, 29.181], [8.106, 2.936, 29.61], [4.608, 6.753, 28.082], [8.164, 7.777, 24.342], [8.108, 8.184, 29.607], [2.966, -0.002, 25.448], [7.945, 2.886, 21.875], [1.111, 2.933, 29.61], [8.027, 1.353, 25.951], [6.36, 9.335, 29.184], [9.861, 7.864, 27.792], [1.107, 5.374, 29.56], [9.971, 5.018, 25.452], [4.618, 1.369, 25.92], [9.863, 5.336, 27.6], [5.266, -0.2, 22.352], [2.854, 5.341, 27.602], [4.61, 2.936, 29.61], [10.073, 2.318, 18.826], [8.057, 2.503, 24.12], [1.109, 6.747, 28.086], [1.164, 3.869, 25.895], [6.373, -0.067, 25.517], [1.138, 0.805, 25.882], [1.11, 8.183, 29.612], [8.109, 5.377, 29.552], [1.159, 6.528, 25.949], [2.859, 4.085, 29.184], [8.108, 1.499, 28.086], [7.162, 0.393, 21.484], [2.495, 8.749, 24.711], [1.11, 1.498, 28.084], [6.359, 2.619, 27.79], [10.249, 8.819, 24.602], [3.834, 0.615, 23.616], [8.736, 8.704, 22.41], [6.362, 0.093, 27.603], [9.859, 4.084, 29.184], [1.107, 0.124, 29.556], [8.546, 8.129, 16.053], [4.408, 9.816, 10.555], [2.298, 1.28, 18.964], [8.171, 4.012, 25.548], [1.269, 3.011, 13.659], [6.216, 9.172, 23.789], [1.63, 3.885, 17.932], [5.79, 4.395, 16.951], [3.404, 9.09, 12.932], [0.546, 7.409, 16.954], [1.391, 3.98, 12.069], [2.752, -0.484, 19.43], [6.096, 4.322, 20.403], [6.242, 6.776, 18.969], [9.643, 6.448, 23.97], [1.058, 2.315, 18.059], [9.23, 0.919, 23.769], [6.359, 1.207, 23.895], [4.742, 5.527, 16.298], [1.109, 3.308, 23.122], [2.946, 7.506, 15.229], [2.712, 5.525, 21.162], [6.539, 2.769, 20.861], [10.615, 1.803, 13.392], [6.346, 6.956, 20.645], [3.898, 6.261, 17.533], [1.006, 3.559, 21.482], [8.633, -0.559, 21.185], [4.693, 9.291, 25.839], [7.814, 6.389, 21.245], [4.052, -0.092, 20.512], [9.952, 0.468, 21.164], [11.364, 1.66, 16.516], [1.435, 7.709, 22.066], [5.0, 6.333, 21.581], [6.843, 1.979, 19.41], [9.675, 6.894, 16.143], [1.279, 9.483, 20.013], [7.361, 2.385, 13.932], [9.899, 3.511, 23.803], [3.908, -0.396, 15.521], [1.099, 6.152, 10.445], [4.524, 6.466, 25.952], [2.932, 3.478, 23.708], [8.605, 9.212, 19.67], [5.151, 2.061, 21.767], [10.095, 6.455, 14.364], [6.387, 8.522, 13.413], [5.746, 6.741, 15.253], [1.266, 9.656, 14.85], [2.843, 9.1, 14.709], [1.19, 5.136, 23.909], [3.021, 7.098, 21.612], [7.626, 6.16, 13.455], [7.394, 0.53, 14.118]]}, "run_times": ["melt and quench of 2 cells with the learned potential PET-MAD, 64 runs (198 atoms): 2,517 to 8,341 s each on 4 vCPUs (AMD EPYC, Intel Xeon).", "r²SCAN relaxation, 91 runs (198 atoms): 390 to 1,770 s each on 16 vCPUs (AMD EPYC, Intel Xeon).", "HSE06 single point (198 atoms): 1,706 s on 16 vCPUs (AMD EPYC).", "r²SCAN relaxation, 2 runs (198 atoms): 1,779 to 1,845 s each on 16 vCPUs (AMD EPYC, Intel Xeon)."]}